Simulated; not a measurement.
{"formula": "Na2Cu3O4", "space_group": "C2/m", "property": "effective masses", "method": {"name": "r²SCAN without spin–orbit coupling or phonons, as the bare bands' conductivity masses, averaged over each edge's carriers at 300 K", "program": "The DFT code and BoltzTraP2 26.3.1", "known_error": "We have no test on magnets, whose masses depend strongly on the functional."}, "notes": ["A carrier's mass is the harmonic mean over directions.", "The distance to the next band is the least at one k-point, among the states within 0.1 eV of the edge.", "The moments are held in their order, which a real crystal may have lost at 300 K. Another order, even of nearly the same energy, can halve or double a heavy mass.", "Values are capped at 50 mₑ. A heavier mass is only rough, and the interpolation's noise can make it far too light.", "The remaining notes are on the crystal's structure and ground state.", "r²SCAN binds monovalent Cu in oxides too weakly against divalent Cu and the metal, by about 0.1 eV for each Cu atom in our test against measurement. So it makes Cu₂O unstable against CuO and Cu, though the real one is stable.", "r²SCAN can choose the wrong magnetic order, or give one to a crystal that really has none."], "caution": "Some of these results are doubtful; see the notes after them.", "values": {"electron_mass_mₑ": 2.8, "electron_masses_by_direction_mₑ": {"along b": 1.9, "at 3° from c": 2.2, "at 3° from the normal to the bc plane": 10}, "electron_density_of_states_mass_mₑ": 5.4, "effective_density_of_conduction_states_at_300_K_per_cm3": 3.1e+20, "distance_to_the_next_conduction_band_of_its_spin_eV": 0.18, "hole_mass_mₑ": 1.8, "hole_masses_by_direction_mₑ": {"along b": 0.74, "along c": 3.5, "normal to the bc plane": "over 50"}, "hole_density_of_states_mass_mₑ": 4.2, "effective_density_of_valence_states_at_300_K_per_cm3": 2.1e+20, "distance_to_the_next_valence_band_of_its_spin_eV": 0.03}, "structure": {"cell": {"a": 13.39, "b": 2.916, "c": 5.322, "beta": 108.92}, "sites": [["Na", "4i", 0.2975, 0, 0.8035], ["Cu", "2a", 0, 0, 0], ["Cu", "4i", 0.3997, 0, 0.3981], ["O", "4i", 0.1058, 0, 0.3626], ["O", "4i", 0.1195, 0, 0.8588]], "relaxed_in": "r²SCAN", "starting_structure": "a calculated one from the Materials Project"}, "ground_state": {"method": "r²SCAN", "program": "dft", "energy_above_hull_meV_per_atom": 39, "magnetic_order": "antiferromagnetic"}, "notes_on_the_results": {"notes": ["Holes: 0.74 mₑ along b, 3.49 along c and 430 normal to the bc plane, with a harmonic mean of 1.82. Their density-of-states mass, with all bands and valleys, is 4.18 mₑ. At the edge's own wavevector, the next band of its spin lies 0.24 eV lower. Among the states within 0.1 eV of the edge, that vertical distance falls to about 0.03 eV.", "The gap of these bands, 0.66 eV, is well under HSE06's, 2.75, but HSE06 can overstate the gaps of such compounds, so either may be the nearer.", "The magnetic cell is twice as large as the crystal's primitive cell. That folds the bands, so the next band can be the same one, brought from another wavevector.", "The remaining notes are on the crystal's structure and ground state.", "The crystal's relaxation began in space group Immm with 9 atoms in the primitive cell, and didn't keep that symmetry.", "Without a U, the gap in r²SCAN of a compound with moments on an open d shell can be several times too narrow."]}, "run_times": {"this_property": ["r²SCAN single point with band energies, 6 runs (18 atoms, 240 k-points, spin-polarised): from 15 s (bands at 294 k-points) to 2.4 min (bands at 320 k-points) on 16 vCPUs, summing to 5.3 min.", "BoltzTraP2, band interpolation and Boltzmann transport (18 atoms, 10 bands, 599 irreducible k-points): 9 s on 4 vCPUs (AMD EPYC).", "Together these used 86 vCPU-minutes."]}}